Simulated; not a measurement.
{"formula": "SrNiIn4", "space_group": "Cmcm", "property": "Raman spectrum", "method": {"name": "harmonic modes at Γ, from force constants by perturbation theory in r²SCAN", "program": "The DFT code, with our own scripts for the modes and their symmetries", "known_error": "In our tests on 8 metals, half of 23 measured Raman lines were met within 2.1%, but three were 13 to 15% off."}, "notes": ["The lines' areas aren't calculated.", "The k-points can move a metal's low modes far: in our tests a denser mesh raised one by half in one metal, and made a large imaginary one real in another."], "caution": "Some of these results are doubtful; see the notes after them.", "values": {"lines_allowed_by_symmetry": 15, "strongest_line_cm-1": null, "strongest_line_percent_of_area": null, "strongest_line_efficiency_1e-9_per_cm_per_sr": null, "total_efficiency_1e-9_per_cm_per_sr": null, "lines": [{"frequency_cm-1": 64, "symmetry": "B3g", "kinetic_energy_and_motion": "In 75%, Sr 24%"}, {"frequency_cm-1": 75, "symmetry": "B1g", "kinetic_energy_and_motion": "In 82%"}, {"frequency_cm-1": 83, "symmetry": "B3g", "kinetic_energy_and_motion": "In 94%"}, {"frequency_cm-1": 85, "symmetry": "Ag", "kinetic_energy_and_motion": "In 57%, Sr 27%, Ni 15%"}, {"frequency_cm-1": 93, "symmetry": "B1g", "kinetic_energy_and_motion": "In 66%, Sr 22%"}, {"frequency_cm-1": 101, "symmetry": "B3g", "kinetic_energy_and_motion": "In 85%"}, {"frequency_cm-1": 110, "symmetry": "Ag", "kinetic_energy_and_motion": "In 89%"}, {"frequency_cm-1": 121, "symmetry": "B1g", "kinetic_energy_and_motion": "Sr 60%, Ni 32%"}, {"frequency_cm-1": 122, "symmetry": "B2g", "kinetic_energy_and_motion": "In 100%"}, {"frequency_cm-1": 126, "symmetry": "B3g", "kinetic_energy_and_motion": "Sr 68%, In 32%"}, {"frequency_cm-1": 127, "symmetry": "Ag", "kinetic_energy_and_motion": "Sr 56%, In 34%"}, {"frequency_cm-1": 154, "symmetry": "Ag", "kinetic_energy_and_motion": "In 83%"}, {"frequency_cm-1": 168, "symmetry": "B1g", "kinetic_energy_and_motion": "Ni 49%, In 44%"}, {"frequency_cm-1": 187, "symmetry": "B3g", "kinetic_energy_and_motion": "Ni 85%"}, {"frequency_cm-1": 204, "symmetry": "Ag", "kinetic_energy_and_motion": "Ni 63%, In 37%"}], "optical_modes_by_where_symmetry_allows_them": {"Raman": "5Ag + 4B1g + B2g + 5B3g", "infrared": "6B1u + 6B2u + 4B3u", "neither Raman nor infrared": "2Au"}}, "structure": {"cell": {"a": 4.488, "b": 17.168, "c": 7.316}, "sites": [["Sr", "4c", 0, 0.3797, 0.25], ["Ni", "4c", 0, 0.7256, 0.25], ["In", "4a", 0, 0, 0], ["In", "4c", 0, 0.5769, 0.25], ["In", "8f", 0, 0.1906, 0.0502]], "relaxed_in": "r²SCAN", "starting_structure": "a calculated one from the Materials Project"}, "ground_state": {"method": "r²SCAN", "program": "dft", "energy_above_hull_meV_per_atom": 16, "magnetic_order": "none"}, "notes_on_the_results": {"notes": ["In r²SCAN the crystal has no gap, so any laser would be in resonance.", "A separate calculation of its harmonic spectrum, by frozen waves, found no imaginary mode at its own wavevectors."]}, "run_times": {"this_property": ["r²SCAN DFPT Γ-point phonons with their ground state (12 atoms, 360 k-points): 43 min on 16 vCPUs (AMD EPYC)."]}}